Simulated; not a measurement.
{"formula": "CaRuIrAs2", "space_group": "I-4m2", "property": "relaxed structure and formation energy", "method": {"name": "r²SCAN", "program": "our DFT code", "known_error": "On compounds other than oxides and halides in our tests, it missed measured formation enthalpies by 0.06 eV per atom and volumes by 1.6% on average. Its competing phases and elements may have used any of our builds. Put on one zero, their energies agreed within 0.13 meV per atom in nine of ten, but about one magnetic run in fifty ended in another state."}, "notes": ["A learned potential took the relaxation's first steps, and DFT finished it. No distortion of lower symmetry was looked for, except any that an order of spins or orbitals brings, so the crystal may be unstable against one.", "The values with spin–orbit coupling rest on a further run, with no atom moved. All the others leave it out. In our tests on six compounds, our DFT code and VASP differed by 0.01 eV per atom on average in the coupling's effect on the formation energy.", "The hull is built from a list of measured and predicted phases of these elements, in the same method. Most of those were relaxed by a learned potential and then loosely by DFT, which in a few left the potential's cell as it was.", "In our tests the cohesive energies of 22 transition metals missed by 0.4 eV per atom on average, and a compound carries its elements' errors in proportion.", "The states at the Fermi level are averaged over about 0.1 eV.", "Our list of phases has no other structure of this formula, so none was compared."], "structure": {"cell": {"a": 4.099, "c": 11.176}, "sites": [["Ca", "2a", 0, 0, 0], ["Ru", "2c", 0, 0.5, 0.25], ["Ir", "2d", 0, 0.5, 0.75], ["As", "4e", 0, 0, 0.3668]], "relaxed_in": "r²SCAN", "before_relaxation": {"source": "a calculated one from the Alexandria database", "space_group": "I-4m2", "cell": {"a": 4.142, "c": 11.131}, "sites": [["Ca", "2a", 0, 0, 0], ["Ru", "2c", 0, 0.5, 0.25], ["Ir", "2d", 0, 0.5, 0.75], ["As", "4e", 0, 0, 0.3688]]}}, "values": {"formation_energy_eV_per_atom": -0.701, "energy_above_hull_meV_per_atom": 32, "cohesive_energy_eV_per_atom": 4.95, "band_gap_eV": 0.0, "states_at_fermi_level_per_eV_per_atom": 0.37, "unenhanced_sommerfeld_coefficient_mJ_per_K2_per_mol_of_atoms": 0.87, "density_g_per_cm3": 8.54, "volume_Å3_per_atom": 18.78, "magnetic_order": "none", "formation_energy_with_spin_orbit_eV_per_atom": -0.689, "band_gap_with_spin_orbit_eV": 0.0, "states_at_fermi_level_with_spin_orbit_per_eV_per_atom": 0.37, "dimensions_of_bonding": 3, "is_polar": false, "nearest_neighbours_Å": {"Ir–As": 2.43, "Ru–As": 2.43, "Ca–As": 3.26}, "neighbours": {"Ca": "8 As at 3.26 Å [distorted CaAs₈ cube]", "Ru": "4 As at 2.43 Å and 4 Ir at 2.90 Å [RuAs₄ tetrahedron, angles 107 to 115°]", "Ir": "4 As at 2.43 Å and 4 Ru at 2.90 Å [IrAs₄ tetrahedron, angles 107 to 115°]", "As": "2 Ru at 2.43 Å, 2 Ir at 2.43 Å and 4 Ca at 3.26 Å"}, "shortest_distances_of_other_pairs_Å": {"Ca–Ru": 3.47, "Ca–Ir": 3.47}, "lowest_mixture_of_other_formulas": [{"formula": "CaRu2As2", "space_group": "I4/mmm", "share_of_atoms": 0.5, "formation_energy_eV_per_atom": -0.736, "structure_is_from": "the Materials Project"}, {"formula": "Ca4Ir8As7", "space_group": "P2_1/m", "share_of_atoms": 0.435, "formation_energy_eV_per_atom": -0.728, "structure_is_from": "the Materials Project"}, {"formula": "IrAs2", "space_group": "P2_1/c", "share_of_atoms": 0.05, "formation_energy_eV_per_atom": -0.555, "structure_is_from": "the Materials Project"}, {"formula": "Ca4As3", "space_group": "Pbam", "share_of_atoms": 0.015, "formation_energy_eV_per_atom": -1.372, "structure_is_from": "the Materials Project"}], "energy_above_that_mixture_meV_per_atom": 32}, "notes_on_the_results": {"notes": ["Through its 8 As, Ca shares faces with 4 Ca, edges with 4 Ca, 4 Ru and 4 Ir, and corners with 8 Ru and 8 Ir. Through its 4 As, Ru shares edges with 4 Ca and 4 Ir, and corners with 8 Ca and 4 Ru (Ru–As–Ru 115°). Through its 4 As, Ir shares edges with 4 Ca and 4 Ru, and corners with 8 Ca and 4 Ir (Ir–As–Ir 115°).", "The formation energy is relative to fcc Ca, hcp Ru, fcc Ir and black As (not its usual form).", "No lower state came from starting with parallel or opposed spins."]}, "run_times": {"relaxation_and_ground_state": ["The learned potential PET-MAD, first guess at the structure, which DFT may not use (5 atoms): 19 s on 4 vCPUs (Intel Xeon).", "Our DFT code, r²SCAN single point, 10 runs: from 7 s (5 atoms, 392 k-points, light settings) to 26 s (10 atoms, 200 k-points, spin-polarised, light settings) on 4 vCPUs (AMD EPYC), summing to 2.1 min.", "Our DFT code, r²SCAN single point (10 atoms, 288 k-points, spin-polarised, light settings): 18 s on 16 vCPUs (AMD EPYC).", "Our DFT code, r²SCAN relaxation (5 atoms, 400 k-points, 6 steps): 20 s on 4 vCPUs (AMD EPYC).", "Our DFT code, r²SCAN single point with band energies (5 atoms, 512 k-points, bands at 187 k-points): 26 s on 4 vCPUs (AMD EPYC).", "Our DFT code, r²SCAN single point with density of states (5 atoms, 243 k-points, 1,944-point k-mesh for the density of states): 18 s on 4 vCPUs (AMD EPYC).", "Our DFT code, r²SCAN+SOC single point with density of states (5 atoms, 243 k-points, 1,944-point k-mesh for the density of states): 10 s on 16 vCPUs (AMD EPYC).", "Together these used 22 vCPU-minutes."]}}